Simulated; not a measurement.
{"formula": "RbTlCuBr4", "space_group": "P2_1", "property": "Bader charges", "method": {"name": "r²SCAN+U+rVV10 (U = 3 eV on Cu), with Bader's analysis of the density", "program": "our DFT code", "known_error": "In our tests on over 100 crystals, our DFT code's and VASP's mean charges of an element differed by 0.01 e in the median, and by about 0.3 e at most, in perchlorates, where our DFT code's match a calculation with all the electrons."}, "notes": ["Sites are numbered by element in the order of the structure's list, and are given only where an element's atoms differ by 0.05 e or more.", "A Bader charge is not an oxidation state: in a salt it's usually smaller, and in an alloy it also counts how the atoms share the space.", "Our own script averages the atoms' charges, and gives any maximum of the density on a bond between two like atoms of a non-metal or metalloid to those atoms.", "The values leave out spin–orbit coupling.", "The remaining notes are on the crystal's structure and ground state.", "In our tests on five chlorides and bromides, the gap in r²SCAN with a U was up to 1.5 eV too narrow.", "r²SCAN+U+rVV10 can choose the wrong magnetic order, or give one to a crystal that really has none.", "Where Cu is beyond divalent, the gap and the moments can be false: r²SCAN with a U gave both to LaCuO₃, whose films are paramagnetic metals (Wang et al., arXiv:2504.07369, 2025).", "With a U, an order of the d orbitals can distort a crystal far more than it really does."], "values": {"mean_charges_e": {"Rb": 0.84, "Tl": 0.72, "Cu": 0.74, "Br": -0.58}, "charges_of_unlike_sites_e": {"Br1": -0.52, "Br2": -0.53, "Br3": -0.67, "Br4": -0.59}, "mean_basin_volumes_Å3": {"Rb": 27.4, "Tl": 32.5, "Cu": 14.0, "Br": 36.4}}, "structure": {"cell": {"a": 7.009, "b": 6.948, "c": 9.533, "beta": 109.11}, "sites": [["Rb", "2a", 0.1964, 0, 0.0162], ["Tl", "2a", 0.3376, 0.9769, 0.5999], ["Cu", "2a", 0.1795, 0.4867, 0.7615], ["Br", "2a", 0.0328, 0.7176, 0.3285], ["Br", "2a", 0.0674, 0.2287, 0.2908], ["Br", "2a", 0.3383, 0.5123, 0.0308], ["Br", "2a", 0.4401, 0.4446, 0.6559]], "relaxed_in": "r²SCAN+U+rVV10 (U = 3 eV on Cu)", "starting_structure": "a calculated one from the Alexandria database"}, "ground_state": {"method": "r²SCAN+U+rVV10", "program": "our DFT code", "energy_above_hull_meV_per_atom": 37, "magnetic_order": "antiferromagnetic"}, "notes_on_the_results": {"notes": ["The remaining notes are on the crystal's structure and ground state.", "The crystal's relaxation began in space group P2_1/m with 14 atoms in the primitive cell, and didn't keep that symmetry."]}, "run_times": {"this_property": ["Our DFT code, r²SCAN+U+rVV10 single point with Bader charges (28 atoms, 48 k-points, spin-polarised): 3.5 min on 16 vCPUs (Intel Xeon)."]}}